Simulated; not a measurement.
{"property": "binding energies and charge levels of a defect pair", "host": "bixbyite Sc₂O₃", "formula": "Sc2O3", "space_group": "Ia-3", "defect": "F on a site of O next to F on a site of O", "symbol": "F_O–F_O", "method": "The defects' values and the gaps are calculated by DFT, and not measured. The main ones are the hybrid HSE06's, with PBE0's and r²SCAN's beside them where those were obtained. The program is the DFT code, a plane-wave PAW code, at 420 eV, with one mean-value k-point in each supercell. In every functional the cell is held at r²SCAN's lattice, and the host's sites and the distances between them are r²SCAN's. At each charge r²SCAN relaxed many starts in the small cell (sites, bonds made or broken, spins and random moves), and the best of those in the main cell. HSE06 then relaxed the best few at the charges that might be stable, with further starts where a carrier might settle on one atom. PBE0, whose gap is wider, relaxed HSE06's lowest states again. Charged cells have Kumagai and Oba's correction (Phys. Rev. B 89, 195205), by our own code, with the static permittivity. Band edges are the perfect crystal's in the same functional, a hybrid's from a coarse mesh plus r²SCAN's change to a fine one, and they aren't shifted to the measured gap. As a check of the size, r²SCAN's lowest structures were relaxed again in the large cell. There is no spin–orbit coupling, dispersion term or vibrational energy. Each run's spin is collinear and fixed. Open shells with no net spin were tried only on dangling bonds in a covalent crystal, or where some moments had turned over by themselves. Holes on separate anions were mostly tried only with parallel spins, so their net spin is undecided.", "known_error": "Against 60 measured levels of pairs, most of them in Si and none a deep one in an oxide, this method's HSE06 missed by 0.09 eV on average and by at most 0.42, so close levels or spins may be in the wrong order, and 14 of the 60 came out metastable or at or beyond a band's edge. Against 18 measured binding energies HSE06 missed by 0.21 eV on average and by at most 0.74, nearly always binding too strongly. Other functionals' values weren't checked against measurements. Levels in wide-gap oxides and nitrides are probably less sure, since they move with the share of exact exchange. The large cell moved about 95% of r²SCAN's levels and bindings by 0.09 eV or less, though it tends to move a layered host's further. Searching 61 defects again, with three times the random moves, found a lower state in HSE06 for 5 of them, by 0.2 to 0.5 eV, and at 7 of 183 stable charges.", "definitions": "The two parts are nearest neighbours of their kinds of site, and an interstitial lies beside its partner or on an atom beside it. A binding energy is the separate parts' energy less the pair's, so it's positive where they attract. At a fixed charge the parts share it in the cheapest way that their counted states allow, which may leave a hole (h⁺) or an electron (e⁻) to the crystal. At a given Fermi level each has its own stable charge, and electrons come and go at that level. A neutral defect is the lowest of its neutral state and its charged ones with their carriers given to the crystal, at the band's edge or self-trapped. Each charge has the lowest sites, shape and spin that were found for it, so a level may join states on unlike sites. Levels are thermodynamic. Stable charges, structures and unlabelled values are HSE06's. A level at or just beyond an edge is of a localised state, and may lie inside the real gap, above all where HSE06's is too narrow. Another functional's values are for the same charges, from its own valence band, and may lie outside its own gap. They're left out where no such state was obtained in it, or its lowest isn't counted. A state isn't counted if a carrier has over 30% of its weight spread on the far half of the atoms, so shallow, hydrogen-like levels are missing, and such a donor or acceptor shows as charged across the gap. Nor is one in which the host breaks down at an extreme charge, by joining its anions with more holes than the parts bring or by further atoms leaving their sites, though most that have a milder charge's shape do count, as do most pairs with v_O at +2. Such states weren't searched in full. A state's energy is its cell's less the perfect cell's, with its electrons exchanged at the valence band's top and no reservoir for its atoms. Its nearest atoms are in Å from its middle. An atom's moment is the spin in its share of the cell, which can be a neighbour's dangling bond's. A small v is a vacancy.", "band_gap_eV": {"HSE06": 5.7, "PBE0": 6.45, "r2SCAN": 4.44}, "binding_energies": {"at_fixed_charge": [{"reaction": "F_O(+1) + F_O(+1) → F_O–F_O(+2)", "binding_eV": {"HSE06": -0.24, "PBE0": -0.24, "r2SCAN": -0.24, "r2SCAN_in_the_large_cell": -0.22}}, {"reaction": "F_O(0) + F_O(0) → F_O–F_O(0)", "binding_eV": {"HSE06": 0.3, "PBE0": 0.33, "r2SCAN": 0.15, "r2SCAN_in_the_large_cell": 0.19}}, {"reaction": "F_O(-1) + F_O(0) → F_O–F_O(-1)", "binding_eV": {"HSE06": 0.29, "PBE0": 0.3, "r2SCAN": 0.22, "r2SCAN_in_the_large_cell": 0.25}}, {"reaction": "F_O(-1) + F_O(-1) → F_O–F_O(-2)", "binding_eV": {"HSE06": 0.02, "PBE0": 0.04, "r2SCAN": -0.02, "r2SCAN_in_the_large_cell": 0.02}}], "by_fermi_level_in_HSE06": [{"fermi_level": "the host's own trapped hole's", "reaction": "F_O(+1) + F_O(+1) → F_O–F_O(+2)", "binding_eV": {"HSE06": -0.24}}, {"fermi_level": "mid-gap", "reaction": "F_O(+1) + F_O(+1) → F_O–F_O(+2)", "binding_eV": {"HSE06": -0.24}}, {"fermi_level": "the conduction band's bottom", "reaction": "F_O(-1) + F_O(-1) → F_O–F_O(-2)", "binding_eV": {"HSE06": 0.02}}], "between_neutral_defects_in_HSE06": {"binding_eV": {"HSE06": 0.3}, "with_their_carriers_in_the_crystal": []}, "further_apart_in_r2SCAN": {"charge": 2, "about": "Some pairings beyond nearest neighbours, on the nearest pair's kinds of site, each relaxed once at its spin, with no search. A negative energy means that it's bound more strongly.", "pairings": [{"sites_apart_Å": 3.64, "energy_above_the_nearest_pair_eV": {"r2SCAN": 0.01}}, {"sites_apart_Å": 3.99, "energy_above_the_nearest_pair_eV": {"r2SCAN": 0.16}}, {"sites_apart_Å": 4.2, "energy_above_the_nearest_pair_eV": {"r2SCAN": 0.15}}, {"sites_apart_Å": 4.24, "energy_above_the_nearest_pair_eV": {"r2SCAN": 0.22}}, {"sites_apart_Å": 4.34, "energy_above_the_nearest_pair_eV": {"r2SCAN": -0.05}}, {"sites_apart_Å": 4.48, "energy_above_the_nearest_pair_eV": {"r2SCAN": -0.08}}]}}, "stable_charges_in_HSE06": [2, 0, -1, -2], "charge_transition_levels": [{"transition": "(+2/0)", "above_valence_band_eV": {"HSE06": 5.01, "PBE0": 5.39, "r2SCAN": 4.22, "r2SCAN_in_the_large_cell": 4.22}, "below_conduction_band_in_HSE06_eV": 0.69}, {"transition": "(0/-1)", "above_valence_band_eV": {"HSE06": 5.39, "PBE0": 5.79, "r2SCAN": 4.49, "r2SCAN_in_the_large_cell": 4.49}, "below_conduction_band_in_HSE06_eV": 0.3}, {"transition": "(-1/-2)", "above_valence_band_eV": {"HSE06": 5.64, "PBE0": 6.03, "r2SCAN": 4.79, "r2SCAN_in_the_large_cell": 4.78}, "below_conduction_band_in_HSE06_eV": 0.05}], "levels_of_metastable_charges_between": [{"transition": "(+2/+1)", "above_valence_band_eV": {"HSE06": 5.02, "PBE0": 5.41, "r2SCAN": 4.18, "r2SCAN_in_the_large_cell": 4.19}, "below_conduction_band_in_HSE06_eV": 0.68}, {"transition": "(+1/0)", "above_valence_band_eV": {"HSE06": 5.0, "PBE0": 5.36, "r2SCAN": 4.27, "r2SCAN_in_the_large_cell": 4.25}, "below_conduction_band_in_HSE06_eV": 0.7}], "parts_alone": {"F_O": {"stable_charges_in_HSE06": [1, 0, -1], "charge_transition_levels": [{"transition": "(+1/0)", "above_valence_band_eV": {"HSE06": 5.28, "PBE0": 5.67, "r2SCAN": 4.42, "r2SCAN_in_the_large_cell": 4.43}, "below_conduction_band_in_HSE06_eV": 0.42}, {"transition": "(0/-1)", "above_valence_band_eV": {"HSE06": 5.38, "PBE0": 5.77, "r2SCAN": 4.56, "r2SCAN_in_the_large_cell": 4.55}, "below_conduction_band_in_HSE06_eV": 0.32}]}}, "states": [{"method": "HSE06", "charge": 2, "stable_for_fermi_levels_eV": [0.0, 5.01], "net_spin_μB": 0, "structure": "One F lies on a 4-fold site of O, with 4 Sc at 2.19 to 2.32 Å and 5 O at 2.69 to 2.75 Å. One F lies on a 4-fold site of O, with 4 Sc at 2.16 to 2.31 Å and 5 O at 2.66 to 2.74 Å. Those two atoms are 3.45 Å apart.", "energy_eV": {"HSE06": -488.714}, "of_which_Kumagai_Oba_correction_eV": 0.403, "nearest_atoms": ["F -1.30 1.11 -0.19", "F 1.30 -1.11 0.19", "Sc 0.30 0.50 1.23", "Sc -2.26 0.01 -1.82", "Sc 2.82 -2.47 1.11", "Sc -2.25 2.64 1.15", "Sc 0.59 -2.48 -1.48", "Sc 2.79 0.12 -1.09", "Sc -0.03 2.60 -1.44", "O 1.37 1.50 -0.29", "O -0.80 1.24 -2.82", "O 1.79 -3.72 -0.23", "O -0.89 1.62 2.43", "O 1.76 -1.02 -2.49", "O -0.80 3.78 0.13", "O 3.97 -1.43 -0.32", "O -0.76 -1.06 1.99", "O -3.10 -0.96 -0.23"], "next_state_found": {"method": "HSE06", "higher_by_eV": {"HSE06": 0.07}, "net_spin_μB": 0, "structure": "One F lies on a 4-fold site of O, with 4 Sc at 2.20 to 2.30 Å, 1 F at 2.66 Å and 4 O at 2.69 to 2.78 Å. One F lies on a 4-fold site of O, with 4 Sc at 2.23 to 2.36 Å, 1 F at 2.66 Å and 4 O at 2.71 to 2.76 Å. Those two atoms are 2.66 Å apart."}}, {"method": "HSE06", "charge": 1, "stable_for_fermi_levels_eV": null, "net_spin_μB": 1, "structure": "One F lies on a 4-fold site of O, with 4 Sc at 2.17 to 2.52 Å, 4 O at 2.65 to 2.80 Å and 1 F at 2.69 Å. One F lies on a 4-fold site of O, with 4 Sc at 2.17 to 2.37 Å, 4 O at 2.68 to 2.80 Å and 1 F at 2.69 Å. Those two atoms are 2.69 Å apart. Its largest moments, in μB, are 0.37 on Sc.", "energy_eV": {"HSE06": -483.694}, "of_which_Kumagai_Oba_correction_eV": 0.126}, {"method": "HSE06", "charge": 0, "stable_for_fermi_levels_eV": [5.01, 5.39], "net_spin_μB": 0, "structure": "One F lies between the sites, with 3 Sc at 2.07 to 2.22 Å, 1 F at 2.36 Å and 2 O at 2.40 to 2.62 Å. One F lies 0.42 Å from a 4-fold site of O, with 4 Sc at 2.05 to 2.69 Å, 1 F at 2.36 Å and 2 O at 2.59 to 2.65 Å. A 4-fold site of O is empty, 1.95 Å from the F and 3.86 Å from the F. Those two atoms are 2.36 Å apart.", "energy_eV": {"HSE06": -478.698}, "of_which_Kumagai_Oba_correction_eV": 0, "nearest_atoms": ["F 0.24 0.56 -0.25", "F 1.33 -1.53 -0.10", "Sc -0.63 -0.41 1.36", "Sc 1.99 -2.77 1.39", "Sc -0.80 2.22 -1.15", "Sc -2.98 2.26 1.32", "Sc 1.91 -0.07 -1.56", "Sc -3.00 -0.20 -0.82", "Sc -0.18 -2.70 -1.20", "O 0.68 1.43 -2.44", "O 0.56 -3.95 0.35", "O 0.55 0.99 2.31", "O -1.59 -1.63 -0.06", "O 0.55 -1.33 -2.63", "O -2.01 3.58 0.01", "O -2.00 0.87 -2.29", "O 2.92 0.86 -0.01", "O 0.68 3.24 -0.10", "O -4.25 1.32 -0.09", "O 0.64 -1.70 2.61", "Sc 1.92 2.24 1.27", "O 3.26 -3.63 -0.07", "O 3.24 -1.70 -2.24"], "next_state_found": {"method": "HSE06", "higher_by_eV": {"HSE06": 0.08}, "net_spin_μB": 0, "structure": "One F lies 0.36 Å from a 4-fold site of O, with 4 Sc at 2.06 to 2.51 Å, 1 F at 2.32 Å and 2 O at 2.58 to 2.68 Å. One F lies between the sites, with 3 Sc at 2.09 to 2.21 Å, 1 F at 2.32 Å and 4 O at 2.38 to 2.71 Å. A 4-fold site of O is empty, 3.63 Å from the F and 1.99 Å from the F. Those two atoms are 2.32 Å apart."}}, {"method": "HSE06", "charge": -1, "stable_for_fermi_levels_eV": [5.39, 5.64], "net_spin_μB": 1, "structure": "One F lies between the sites, with 3 Sc at 2.10 to 2.20 Å, 1 F at 2.39 Å and 3 O at 2.41 to 2.72 Å. One F lies 0.54 Å from a 4-fold site of O, with 3 Sc at 2.04 to 2.20 Å, 1 F at 2.39 Å and 2 O at 2.59 to 2.63 Å. A 4-fold site of O is empty, 1.97 Å from the F and 3.96 Å from the F. Those two atoms are 2.39 Å apart. Its largest moments, in μB, are 0.26 on Sc and 0.13 on Sc.", "energy_eV": {"HSE06": -473.303}, "of_which_Kumagai_Oba_correction_eV": 0.08, "nearest_atoms": ["F 0.21 0.54 -0.23", "F 1.39 -1.54 -0.15", "Sc -0.75 -0.27 1.46", "Sc 1.94 -2.73 1.41", "Sc -0.84 2.22 -1.10", "Sc -2.96 2.24 1.38", "Sc 1.88 -0.03 -1.54", "Sc -3.03 -0.16 -0.79", "Sc -0.22 -2.64 -1.16", "O 0.64 1.46 -2.41", "O 0.52 -3.92 0.38", "O 0.61 1.03 2.31", "O 0.52 -1.30 -2.62", "O -1.63 -1.60 -0.04", "O -2.03 3.62 0.03", "O -2.04 0.89 -2.29", "O 2.90 0.90 0.01", "O -4.29 1.34 -0.06", "O 3.23 -3.61 -0.05", "O 0.65 3.27 -0.08", "O 3.22 -1.67 -2.24", "Sc 1.91 2.28 1.30", "O 0.60 -1.66 2.63"], "next_state_found": {"method": "HSE06", "higher_by_eV": {"HSE06": 0.12}, "net_spin_μB": 1, "structure": "One F lies between the sites, with 4 Sc at 2.16 to 2.38 Å, 1 F at 2.40 Å and 4 O at 2.41 to 2.60 Å. One F lies 0.51 Å from a 4-fold site of O, with 3 Sc at 2.05 to 2.18 Å, 1 F at 2.40 Å and 2 O at 2.58 to 2.61 Å. A 4-fold site of O is empty, 2.21 Å from the F and 3.59 Å from the F. Those two atoms are 2.40 Å apart. Its largest moments, in μB, are 0.34 on Sc."}}, {"method": "HSE06", "charge": -2, "stable_for_fermi_levels_eV": [5.64, 5.7], "net_spin_μB": 0, "structure": "One F lies between the sites, with 3 Sc at 2.13 to 2.19 Å, 1 F at 2.39 Å and 3 O at 2.41 to 2.74 Å. One F lies 0.58 Å from a 4-fold site of O, with 3 Sc at 2.03 to 2.19 Å, 1 F at 2.39 Å and 2 O at 2.59 to 2.63 Å. A 4-fold site of O is empty, 1.98 Å from the F and 4.00 Å from the F. Those two atoms are 2.39 Å apart.", "energy_eV": {"HSE06": -467.661}, "of_which_Kumagai_Oba_correction_eV": 0.351, "nearest_atoms": ["F 0.20 0.52 -0.23", "F 1.41 -1.54 -0.15", "Sc -0.78 -0.23 1.51", "Sc -0.85 2.22 -1.07", "Sc 1.93 -2.72 1.42", "Sc -2.92 2.21 1.44", "Sc 1.88 -0.02 -1.53", "Sc -3.04 -0.14 -0.78", "Sc -0.23 -2.61 -1.14", "O 0.64 1.47 -2.40", "O 0.51 -3.90 0.39", "O 0.67 1.01 2.27", "O 0.51 -1.28 -2.61", "O -1.65 -1.59 -0.03", "O -2.02 3.65 0.05", "O -2.05 0.91 -2.29", "O 2.90 0.91 0.02", "O 3.23 -3.60 -0.05", "O -4.31 1.35 -0.05", "O 3.23 -1.65 -2.23", "O 0.66 3.28 -0.06", "O 0.60 -1.66 2.64", "Sc 1.91 2.31 1.31"], "next_state_found": {"method": "HSE06", "higher_by_eV": {"HSE06": 0.17}, "net_spin_μB": 2, "structure": "One F lies on a 4-fold site of O, with 4 Sc at 2.15 to 2.69 Å, 3 O at 2.65 to 2.77 Å and 1 F at 2.73 Å. One F lies on a 4-fold site of O, with 4 Sc at 2.14 to 2.48 Å, 3 O at 2.64 to 2.76 Å and 1 F at 2.73 Å. Those two atoms are 2.73 Å apart. Its largest moments, in μB, are 0.29 on Sc and 0.22 on Sc."}}, {"method": "HSE06", "charge": -3, "stable_for_fermi_levels_eV": null, "net_spin_μB": 1, "structure": "One F lies on a 4-fold site of O, with 4 Sc at 2.15 to 2.70 Å, 3 O at 2.68 to 2.77 Å and 1 F at 2.71 Å. One F lies on a 4-fold site of O, with 4 Sc at 2.13 to 2.39 Å, 3 O at 2.58 to 2.76 Å and 1 F at 2.71 Å. Those two atoms are 2.71 Å apart. Its largest moments, in μB, are 0.28 on Sc.", "energy_eV": {"HSE06": -461.887}, "of_which_Kumagai_Oba_correction_eV": 0.628}, {"method": "HSE06", "charge": -4, "stable_for_fermi_levels_eV": null, "net_spin_μB": 0, "structure": "One F lies on a 4-fold site of O, with 4 Sc at 2.14 to 2.73 Å, 2 O at 2.68 to 2.69 Å and 1 F at 2.69 Å. One F lies on a 4-fold site of O, with 4 Sc at 2.12 to 2.54 Å, 2 O at 2.62 to 2.72 Å and 1 F at 2.69 Å. Those two atoms are 2.69 Å apart.", "energy_eV": {"HSE06": -456.152}, "of_which_Kumagai_Oba_correction_eV": 1.145}, {"method": "HSE06", "charge": -6, "stable_for_fermi_levels_eV": null, "net_spin_μB": 0, "structure": "One F lies on a 4-fold site of O, with 4 Sc at 2.10 to 2.70 Å, 1 F at 2.69 Å and 1 O at 2.71 Å. One F lies on a 4-fold site of O, with 4 Sc at 2.18 to 2.29 Å, 3 O at 2.58 to 2.71 Å and 1 F at 2.69 Å. Those two atoms are 2.69 Å apart.", "energy_eV": {"HSE06": -443.641}, "of_which_Kumagai_Oba_correction_eV": 2.74}], "search": {"charges_tried": [-6, -5, -4, -3, -2, -1, 0, 1, 2], "r2SCAN_relaxations_in_the_small_cell": 695, "r2SCAN_relaxations_in_the_main_cell": 67, "HSE06_relaxations": 32}, "host_crystal": {"lattice": "relaxed in r²SCAN", "primitive_cell_Å": ["4.9176 4.9176 4.9176", "4.9176 -4.9176 -4.9176", "-4.9176 4.9176 -4.9176"], "atoms_Å": ["Sc 0.0000 0.0000 0.0000", "Sc 0.0000 4.9176 0.0000", "Sc 0.0000 0.0000 -4.9176", "Sc 4.9176 0.0000 0.0000", "Sc -2.1054 4.9176 -2.4588", "Sc 7.0231 0.0000 -2.4588", "Sc 2.1054 0.0000 -2.4588", "Sc 2.8122 4.9176 -2.4588", "Sc 2.4588 2.8122 0.0000", "Sc 2.4588 2.1054 -4.9176", "Sc 7.3764 2.1054 0.0000", "Sc -2.4588 2.8122 -4.9176", "Sc 0.0000 2.4588 -7.0231", "Sc 4.9176 2.4588 2.1054", "Sc 4.9176 2.4588 -2.8122", "Sc 0.0000 2.4588 -2.1054", "O 0.9392 1.3915 -3.6275", "O 3.9784 3.5261 -1.2901", "O -0.9392 3.5261 -3.6275", "O 5.8568 1.3915 -1.2901", "O 0.9392 8.4438 -1.2901", "O 3.9784 -3.5261 -3.6275", "O -0.9392 6.3091 -1.2901", "O 5.8568 -1.3915 -3.6275", "O 1.2901 5.8568 -3.5261", "O 3.6275 -0.9392 -1.3915", "O 1.2901 3.9784 -1.3915", "O 3.6275 0.9392 -3.5261", "O 3.6275 5.8568 3.5261", "O 1.2901 -0.9392 -8.4438", "O 3.6275 3.9784 1.3915", "O 1.2901 0.9392 -6.3091", "O 1.3915 6.2077 0.9392", "O 3.5261 -1.2901 -5.8568", "O 3.5261 6.2077 -0.9392", "O 1.3915 -1.2901 -3.9784", "O 3.5261 3.6275 -3.9784", "O 1.3915 1.2901 -0.9392", "O 1.3915 3.6275 -5.8568", "O 3.5261 1.2901 0.9392"], "static_permittivity_in_r2SCAN_xx_yy_zz": [15.6, 15.6, 15.6], "supercells": {"small": {"atoms": 80, "nearest_image_Å": 9.8}, "main": {"atoms": 160, "nearest_image_Å": 13.9, "matrix": [[1, 2, 1], [-2, -1, -1], [-1, 0, 1]], "k_point": [-0.02, -0.23, 0.5]}, "large": {"atoms": 320, "nearest_image_Å": 17}}}, "notes_on_the_results": {"notes_with_values_in_HSE06_unless_they_name_another_method": ["In HSE06 the host traps a hole by itself, 0.19 eV from the band's edge, so a further one that a defect holds no more than 0.05 eV deeper isn't counted."]}, "run_times": ["search of many r²SCAN relaxations, four at a time, in the small cell, 11 runs (80 atoms): 688 to 5,765 s each on 16 vCPUs (AMD EPYC, Intel Xeon).", "r²SCAN relaxation, in the main cell, 76 runs: 52 to 637 s each on 8 vCPUs (AMD EPYC, Intel Xeon).", "HSE06 band edges, in the primitive cell (40 atoms): 11 s on 32 vCPUs (AMD EPYC).", "r²SCAN band edges, in the primitive cell, 2 runs (40 atoms): 11 to 17 s each on 32 vCPUs (AMD EPYC).", "HSE06 relaxation, in the main cell, 33 runs: 6 to 23 s each on one H100.", "r²SCAN relaxation, in the large cell, 8 runs: 5 to 15 s each on one H100.", "PBE0 relaxation, in the main cell, 8 runs: 6 to 10 s each on one H100.", "PBE0 band edges, in the primitive cell (40 atoms): 13 s on 32 vCPUs (AMD EPYC)."]}